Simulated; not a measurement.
{"formula": "SiS", "space_group": "Cmc2_1", "property": "Pockels effect", "method": {"name": "r²SCAN perturbation theory for χ⁽²⁾, the Raman tensors and the Born charges, and r²SCAN+rVV10 finite displacements for the vibrations at Γ, in a clamped cell at 0 K and at low optical frequency", "program": "The DFT code, with our own scripts for combining those by Veithen, Gonze and Ghosez's formula", "known_error": "The error of these figures isn't known, since our tests against measurement counted no such run."}, "caution": "Some of these results are doubtful; see the notes after them.", "values": {"largest_r_pm_per_V": null, "largest_n3r_pm_per_V": null, "largest_n3r_over_the_permittivity_along_the_field_pm_per_V": null}, "structure": {"cell": {"a": 3.315, "b": 13.579, "c": 3.934}, "sites": [["Si", "4a", 0, 0.0483, 0], ["S", "4a", 0, 0.3506, 0.4758]], "relaxed_in": "r²SCAN+rVV10", "starting_structure": "a calculated one from the Alexandria database"}, "ground_state": {"method": "r²SCAN+rVV10", "program": "dft", "energy_above_hull_meV_per_atom": 76, "magnetic_order": "none"}, "notes_on_the_results": {"notes": ["This run failed a check, so its figures are only in these notes, as calculated, and aren't given as values. In r²SCAN+rVV10 the least direct gap is only 0.48 eV, under our limit of 0.7 eV, below which a response of third order depends strongly on the gap, and may not be converged.", "The electrons' response keeps r²SCAN's own gap, which is about 0.4 eV on its k-mesh, though a mesh can miss the band edges. The cell is clamped, as above its acoustic resonances, so the part that a piezoelectric strain adds is left out.", "r in pm/V, with its electrons' and its ions' parts in brackets, and x, y and z along a, b and c: r₃₃ = +167 (+110, +56.3), r₅₁ = +8.44 (+8.47, −0.03), r₁₃ = +7.10 (+12.4, −5.31), r₂₃ = +6.57 (+6.38, +0.19), r₄₂ = +3.09 (+3.01, +0.08), and symmetry gives the rest.", "The largest coefficient for any polarisation of the light and direction of the field is 167 pm/V, for light polarised along c and a field along c. The clamped permittivity along that field is 14.7.", "Of that coefficient, taken as positive, the electrons give +110 pm/V and the ions +56.3. The ions' largest part comes from the vibration at 53 cm⁻¹ (+55.5 pm/V, with its kinetic energy 53% on Si and 47% on S).", "The electrons' refractive index n at low frequency is 2.597 for light polarised along a, 2.160 along b and 3.144 along c. A field E changes the refractive index n by −n³rE/2.", "The product n³r reaches 5184 pm/V, for about the same light and field as r.", "The ratio of n³r to the clamped permittivity along the field reaches 374 pm/V, for light polarised along c and a field at θ = 46° from z and φ = 90° from x. There n is 3.144, the clamped permittivity is 9.69, and r is 117 pm/V, of which the electrons give +77.3 pm/V and the ions +39.4. The ions' largest part comes from the vibration at 53 cm⁻¹ (+38.8 pm/V, with its kinetic energy 53% on Si and 47% on S).", "The remaining notes are on the crystal's structure and ground state.", "In r²SCAN+rVV10, a gap as narrow as this crystal's is often half the real one, or less."]}, "run_times": {"this_property": ["r²SCAN DFPT Raman tensors and χ⁽²⁾ with their ground state (4 atoms, 294 k-points, 2,366-point k-mesh for the density and further k-points of its own for the field's response): 65 s on 16 vCPUs (Intel Xeon).", "r²SCAN+rVV10 finite-difference Γ-point phonons with their ground state (4 atoms, 450 k-points): 23 s on 16 vCPUs (AMD EPYC).", "r²SCAN DFPT permittivity and Born charges with their ground state (4 atoms, 450 k-points, further k-points of its own for the field's response): 18 s on 16 vCPUs (AMD EPYC).", "Together these used 28 vCPU-minutes."]}}